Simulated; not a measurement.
{"formula": "Cs3ScF6", "space_group": "P2_1/c", "property": "relaxed structure and formation energy", "method": {"name": "r²SCAN", "program": "dft", "known_error": "On oxides and halides in our tests, it missed measured formation enthalpies by 0.07 eV per atom and volumes by 1% on average. Its competing phases and elements may have used any of our builds. Put on one zero, their energies agreed within 0.13 meV per atom in nine of ten, but about one magnetic run in fifty ended in another state."}, "notes": ["The hull is built from a list of measured and predicted phases of these elements, in the same method. Most of those were relaxed by a learned potential and then loosely by DFT, which in a few left the potential's cell as it was.", "In our tests the cohesive energies of 22 transition metals missed by 0.4 eV per atom on average, and a compound carries its elements' errors in proportion.", "A label such as Cs1 counts that element's sites, in the structure's order.", "The formation energy is relative to bcc Cs, hcp Sc (ferromagnetic in r²SCAN, unlike the real metal; the moments lower that metal by about 40 meV per Sc atom) and F₂ molecules.", "The gap of a halide in r²SCAN is typically 25 to 35% too narrow, by our tests."], "structure": {"cell": {"a": 6.819, "b": 6.786, "c": 11.867, "beta": 126.41}, "sites": [["Cs", "2a", 0, 0, 0], ["Cs", "4e", 0.2437, 0.0271, 0.7524], ["Sc", "2d", 0.5, 0, 0.5], ["F", "4e", 0.2327, 0.1848, 0.4601], ["F", "4e", 0.2742, 0.7675, 0.449], ["F", "4e", 0.3781, 0.0263, 0.298]], "relaxed_in": "r²SCAN", "before_relaxation": {"source": "a guess, made by putting other elements into a known structure and scaling its cell", "space_group": "P2_1/c", "cell": {"a": 6.586, "b": 6.801, "c": 11.375, "beta": 124.51}, "sites": [["Cs", "2a", 0, 0, 0], ["Cs", "4e", 0.2297, 0.0455, 0.7443], ["Sc", "2d", 0.5, 0, 0.5], ["F", "4e", 0.1769, 0.1748, 0.4516], ["F", "4e", 0.256, 0.7368, 0.4257], ["F", "4e", 0.3951, 0.0629, 0.2802]]}}, "values": {"formation_energy_eV_per_atom": -3.548, "energy_above_hull_meV_per_atom": 0, "cohesive_energy_eV_per_atom": 4.68, "band_gap_eV": 7.3, "gap_is_direct": false, "least_direct_gap_eV": 7.39, "density_g_per_cm3": 4.19, "volume_Å3_per_atom": 22.1, "magnetic_order": "none", "dimensions_of_bonding": 3, "is_polar": false, "nearest_neighbours_Å": {"Sc–F": 2.02, "Cs–F": 2.86}, "neighbours": {"Cs1": "6 F (2 at 2.86, 2 at 2.89 and 2 at 2.92 Å) [CsF₆ octahedron, angles 86 to 94°]", "Cs2": "11 F at 2.98 to 3.93 Å [1 more F at 4.12 Å]", "Sc": "6 F (2 at 2.02 and 4 at 2.03 Å) [ScF₆ octahedron]", "F1": "1 Sc at 2.02 Å and 4 Cs (3 at 2.86 to 3.18 and 1 at 3.59 Å)", "F2": "1 Sc at 2.03 Å and 4 Cs at 2.92 to 3.49 Å", "F3": "1 Sc at 2.03 Å and 5 Cs (3 at 2.89 to 3.12 and 2 at 3.83 to 3.93 Å)"}, "shortest_distances_of_other_pairs_Å": {"Cs–Sc": 3.99}, "lowest_mixture_of_other_formulas": [{"formula": "Cs2ScF5", "space_group": "Pnma", "share_of_atoms": 0.8, "formation_energy_eV_per_atom": -3.702, "structure_is_by_analogy": true}, {"formula": "CsF", "space_group": "Fm-3m", "share_of_atoms": 0.2, "formation_energy_eV_per_atom": -2.856, "structure_is_from": "the Materials Project"}], "energy_above_that_mixture_meV_per_atom": -15}, "notes_on_the_results": {"notes": ["DFT reaches this structure both by itself and after a learned potential has taken the relaxation's first steps. No distortion of lower symmetry was looked for, except any that an order of spins or orbitals brings, so the crystal may be unstable against one.", "Another structure of this formula, one from the Materials Project in space group P4/mnc, lies 2 meV per atom above the crystal, which counts as a tie, and has nearly the same volume.", "No moments survive from a start with parallel spins.", "The band gap is indirect, from the zone-boundary point k = (0.5, 0, −1) to Γ. The least direct gap lies at Γ. Here k is in the reciprocal axes of the conventional cell."]}, "run_times": {"relaxation_and_ground_state": ["The learned potential PET-MAD, first guess at the structure, which DFT may not use (20 atoms): 14 s on 4 vCPUs (AMD EPYC).", "r²SCAN single point, 2 runs (20 atoms, 24 k-points, spin-polarised): 43 to 55 s each on 4 vCPUs (Intel Xeon).", "r²SCAN single point (20 atoms, 96 k-points): 8 s on 16 vCPUs (AMD EPYC).", "r²SCAN relaxation, 2 runs (20 atoms): 8 s (18 k-points, 5 steps) and 10 s (24 k-points, 7 steps) on 16 vCPUs (AMD EPYC).", "r²SCAN single point with band energies (20 atoms, 24 k-points, bands at 65 k-points): 22 s on 16 vCPUs (Intel Xeon).", "r²SCAN single point with band energies (20 atoms, 24 k-points, bands at 16 k-points): 18 s on 4 vCPUs (Intel Xeon).", "Together these used 21 vCPU-minutes."]}}